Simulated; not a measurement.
{"formula": "LiHfCoSn", "space_group": "F-43m", "property": "band gap", "method": {"name": "HSE06, without phonons or spin–orbit coupling, but for the values that name the coupling", "program": "dft", "known_error": "In our tests on eight compounds of Cr, Fe, Co or Ni without moments, HSE06's gap was always wider than the measured one, by 0.5 to 2.3 eV, about as much as it lay above plain r²SCAN's."}, "notes": ["HSE06's band edges were sought on its k-mesh, at points where the ground state's bands lie at or near their edges, and where its own levels pointed to a narrower gap. So a place that symmetry doesn't fix is usually taken from those bands, and is only rough.", "The change that spin–orbit coupling makes to the gap is from HSE06 made self-consistent with it.", "Coordinates of k are in the reciprocal axes of the conventional cell.", "The remaining notes are on the crystal's structure and ground state.", "r²SCAN puts the magnetic metals Cr, Fe and Co too low in energy beside many of their compounds, so one that has been made can seem unstable, most of all where that element is among its competing phases."], "structure": {"cell": {"a": 6.223}, "sites": [["Li", "4a", 0, 0, 0], ["Hf", "4c", 0.25, 0.25, 0.25], ["Co", "4b", 0.5, 0.5, 0.5], ["Sn", "4d", 0.75, 0.75, 0.75]], "relaxed_in": "r²SCAN", "starting_structure": "a calculated one from the Open Quantum Materials Database"}, "values": {"band_gap_eV": 1.61, "gap_type": "indirect", "valence_top_at": "L", "conduction_bottom_at": "near k = (0.67, 0, 0)", "least_direct_gap_eV": 2.16, "least_direct_gap_at": "near k = (0.32, 0.32, 0)", "band_gap_with_spin_orbit_eV": 1.61, "least_direct_gap_with_spin_orbit_eV": 2.09}, "ground_state": {"method": "r²SCAN", "program": "dft", "energy_above_hull_meV_per_atom": 16, "band_gap_eV": 1.21, "band_gap_with_spin_orbit_eV": 1.2, "magnetic_order": "none"}, "run_times": {"this_property": ["HSE06 single point with band energies, 3 runs (4 atoms): from 8 s (6×6×6 k-mesh, bands at 1 k-point) to 15 s (6×6×6 k-mesh, bands at 3 k-points) on 16 vCPUs (Intel Xeon), summing to 33 s.", "HSE06+SOC single point with band energies (4 atoms, 4×4×4 k-mesh, bands at 2 k-points): 44 s on 16 vCPUs (Intel Xeon).", "Together these used 21 vCPU-minutes."]}}